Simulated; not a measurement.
{"formula": "InBrF2", "space_group": "C2/m", "property": "Bader charges", "method": {"name": "r²SCAN+rVV10, with Bader's analysis of the density", "program": "our DFT code", "known_error": "In our tests on over 100 crystals, our DFT code's and VASP's mean charges of an element differed by 0.01 e in the median, and by about 0.3 e at most, in perchlorates, where our DFT code's match a calculation with all the electrons."}, "notes": ["A Bader charge is not an oxidation state: in a salt it's usually smaller, and in an alloy it also counts how the atoms share the space.", "Our own script averages the atoms' charges, and gives any maximum of the density on a bond between two like atoms of a non-metal or metalloid to those atoms.", "The remaining notes are on the crystal's structure and ground state.", "The gap of a halide in r²SCAN+rVV10 is typically 25 to 35% too narrow, by our tests."], "values": {"mean_charges_e": {"In": 1.96, "Br": -0.46, "F": -0.75}, "mean_basin_volumes_Å3": {"In": 12.8, "Br": 35.8, "F": 16.6}}, "structure": {"cell": {"a": 5.504, "b": 11.196, "c": 5.408, "beta": 97.74}, "sites": [["In", "4g", 0, 0.1659, 0], ["Br", "4i", 0.2349, 0, 0.2799], ["F", "8j", 0.2097, 0.2998, 0.2068]], "relaxed_in": "r²SCAN+rVV10", "starting_structure": "a calculated one, made by putting other elements into a structure from the Materials Project or the Crystallography Open Database and relaxing it with the learned potential PET-OMat"}, "ground_state": {"method": "r²SCAN+rVV10", "program": "our DFT code", "energy_above_hull_meV_per_atom": 66, "magnetic_order": "none"}, "run_times": {"this_property": ["Our DFT code, r²SCAN+rVV10 single point with Bader charges (8 atoms, 256 k-points): 25 s on 4 vCPUs (Intel Xeon)."]}}